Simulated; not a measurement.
{"material": "amorphous SiO₂/largely crystalline HfO₂ with an oxide layer of 75% W and 25% Y", "family": "dipole layers between amorphous silica and largely crystalline hafnia", "design": {"dopant": "Y", "codopant": "W", "share": 75}, "added_cations_1e14_per_cm2": {"W": 5.44, "Y": 1.81}, "method": "Learned potentials made this structure. NEP89 quenched the two films, and PET-MAD relaxed them, and then, with every mass set to 25 u, melted the middle of the stack at 5000 K, held it at 3200 K for 4.5 ps, cooled it to 1400 K in 9 ps and then to 100 K, and relaxed it. r²SCAN at 500 eV (PAW, Γ point, dipole correction) then relaxed it for up to 12 steps, towards 0.12 eV/Å. Atoms tagged 0 stayed where the potentials put them, and those tagged 2 moved as one body. The undoped stacks' and crystalline oxides' values were calculated beforehand in the DFT code, with the same PAW files. A threshold shift is the vacuum step of a blank, which is the same stack with a layer of HfO₂, less this stack's.", "check_against_measurements": "This method missed its check: for six elements, differences between mean shifts were 0.32 V off, where 0.25 was allowed and predicting no change gives 0.44. That supports a large change's direction, and not its size. The other quantities are unchecked. No measured shift was compared for W. Measured with Y alone, in other stacks: −0.14 V for 0.1 nm of its oxide, and −0.22 V for 0.7 nm (Zheng et al., IEEE Transactions on Electron Devices, 2022).", "limits": "There is no silicon channel, gate metal or fixed charge, and the layer was put at the interface by hand. The potentials have no explicit long-range electrostatics. PET-MAD's energies favour large dipoles more than r²SCAN's do, so it probably exaggerates differences between layers. The slab's free faces can set its gap. The melt's height is fixed by an assumed volume for each oxide, which the added thickness mostly repeats.", "note": "This is one small glass. Its step scatters from glass to glass by 0.6 to 1.2 V, depending on the layer, so only the mean of many is a prediction. A state's shares are as the DFT code divides it among the atoms, and another division would give other shares.", "zero_of_the_shifts": "The blank only adds HfO₂ to HfO₂, which should shift nothing, yet its vacuum step lies 0.26 ± 0.05 V from that of the stack with no layer, for an unknown cause. So the zero of these shifts is unsure by about that much, and those from the blank were mostly more negative than the measured ones. This layer's mean shift is negative from the blank and positive from the stack with no layer, so the calculation doesn't show which way it moves a threshold.", "threshold_shift_of_all_cells_V": {"mean": -0.235, "standard_error": 0.076, "cells": 127, "mean_from_the_stack_with_no_layer": 0.027}, "r2SCAN": {"vacuum_step_hafnia_less_silica_eV": -0.223, "slab_gap_eV": 1.792, "highest_filled_state_shares": {"O": 0.96, "Si": 0.0, "Hf": 0.04, "W": 0.0, "Y": 0.0}, "lowest_empty_state_shares": {"O": 0.35, "Si": 0.0, "Hf": 0.03, "W": 0.62, "Y": 0.0}, "threshold_shift_V": -0.948, "largest_force_left_eV_per_angstrom": 0.128, "dopants": {"W": {"effective_coordination_number": 4.41, "oxygen_bond_angstrom": 1.822, "share_of_its_oxygens_on_Si": 0.08, "share_of_its_oxygens_on_Hf": 0.46}, "Y": {"effective_coordination_number": 4.87, "oxygen_bond_angstrom": 2.224, "share_of_its_oxygens_on_Si": 0.1, "share_of_its_oxygens_on_Hf": 0.3}}, "Si_O_Si_bridges": 46, "oxygens_on_one_Si": 4, "O_O_bonds": 0}, "structure_from_the_learned_potentials": {"cell_angstrom": [10.5, 10.5, 30.0], "elements": "O O O O O Si Si O O O O O O O Si O O Si O O O Si Si Si Si O O Si O O O Si O Si O O O O O O O Si O O O Si O Si O O Si Si O O Si O Si O O Si Si O O O Si O Si O O Si O Si Hf Hf Hf Hf Hf O O O O Hf O O Hf O Hf Hf Hf O O O O Hf O Hf O O O O O O O O O O O O O O O Hf Hf O Hf O Hf O O O Hf O Hf O O O O Hf O Hf O Hf Hf Hf O O O O O O O O O Hf O O O O O O O O W O O O W O O O O Y W O Y O W W W O O O O", "tags": "11101111001111100001111010001011000001101101100001000001001011000110000121212121212221212211122211122221221121121221221211112211111121221221221111111111111111111111111111111", "positions_angstrom": [[3.348, 8.425, 12.397], [2.413, 7.432, 10.137], [2.405, 4.625, 9.766], [6.349, 4.383, 5.59], [6.899, 8.983, 9.091], [3.312, 7.103, 11.436], [2.287, 4.364, 11.347], [4.835, 6.881, 11.038], [3.03, 7.819, 5.942], [0.044, 4.913, 8.32], [10.253, 0.427, 9.636], [7.256, 5.608, 13.942], [8.049, 10.292, 11.071], [6.544, 5.024, 11.484], [2.872, 9.956, 12.071], [4.617, 9.996, 6.111], [5.6, 1.878, 5.596], [1.66, 4.864, 8.377], [2.139, 3.711, 7.344], [2.707, 5.748, 12.125], [7.374, 7.622, 11.286], [7.382, 4.491, 12.784], [2.45, 8.809, 9.273], [7.954, 4.515, 5.854], [6.346, 6.442, 10.749], [3.749, 8.804, 8.291], [10.024, 2.492, 7.276], [2.183, 3.877, 5.724], [5.534, 2.423, 10.342], [4.959, 3.397, 7.67], [1.93, 10.268, 13.429], [9.761, 3.403, 11.304], [3.728, 3.622, 5.294], [8.817, 10.15, 5.99], [9.662, 0.844, 5.259], [1.021, 2.878, 5.128], [1.15, 9.013, 8.289], [7.009, 3.1, 13.535], [6.522, 6.405, 9.133], [2.187, 6.271, 7.782], [0.777, 3.876, 11.577], [4.053, 1.984, 10.977], [5.723, 0.973, 8.069], [9.391, 8.479, 9.721], [2.369, 9.907, 10.502], [6.803, 7.678, 8.141], [1.872, 5.429, 5.315], [10.202, 9.527, 8.773], [5.679, 7.827, 6.972], [3.965, 0.679, 11.965], [5.149, 3.364, 6.042], [10.038, 2.383, 5.648], [9.385, 9.998, 7.492], [8.171, 4.303, 7.47], [5.798, 0.552, 6.487], [3.48, 1.79, 9.424], [9.48, 3.697, 8.218], [8.848, 3.365, 5.108], [9.592, 1.872, 11.822], [4.233, 8.568, 6.777], [7.915, 8.837, 10.356], [9.242, 3.302, 9.763], [7.244, 10.468, 6.107], [8.555, 5.945, 5.338], [9.135, 7.288, 6.057], [3.321, 3.194, 11.772], [4.962, 2.203, 8.788], [8.223, 7.359, 7.416], [0.26, 7.228, 6.235], [1.817, 6.752, 6.27], [8.934, 8.699, 5.256], [9.543, 0.456, 11.079], [0.906, 1.394, 24.456], [4.891, 8.343, 20.772], [3.501, 3.144, 23.371], [7.858, 6.565, 19.24], [8.749, 6.644, 23.348], [5.9, 6.534, 19.619], [2.385, 4.893, 23.075], [0.293, 7.133, 17.111], [7.63, 4.895, 23.063], [1.904, 3.302, 19.019], [4.872, 3.148, 24.844], [7.314, 10.138, 24.881], [6.166, 1.392, 24.467], [6.576, 9.45, 20.166], [3.502, 6.646, 23.368], [7.368, 4.988, 15.805], [8.747, 10.144, 23.347], [2.058, 3.142, 24.892], [4.046, 10.075, 16.857], [9.527, 5.128, 15.47], [8.904, 8.267, 18.969], [6.166, 4.894, 24.464], [10.116, 3.144, 24.823], [0.911, 4.892, 24.458], [10.486, 10.27, 19.028], [9.035, 0.192, 14.107], [1.089, 4.223, 17.241], [4.911, 1.4, 22.886], [4.912, 8.394, 22.884], [7.315, 6.644, 24.879], [2.057, 6.644, 24.884], [1.746, 9.24, 17.554], [7.631, 8.393, 23.06], [10.158, 1.397, 22.866], [8.951, 4.88, 19.174], [9.0, 3.06, 21.188], [10.159, 8.398, 22.868], [6.254, 8.873, 17.709], [1.055, 10.332, 21.181], [6.168, 8.392, 24.463], [2.667, 6.569, 19.503], [7.314, 3.145, 24.881], [0.91, 8.395, 24.455], [5.85, 7.409, 15.296], [3.5, 10.147, 23.367], [4.87, 10.147, 24.839], [3.695, 8.435, 19.196], [2.056, 10.145, 24.888], [2.318, 9.938, 19.675], [3.62, 6.81, 21.237], [10.096, 8.664, 20.752], [3.733, 9.962, 21.166], [10.117, 6.645, 24.822], [4.87, 6.646, 24.844], [3.519, 6.259, 17.643], [5.048, 4.902, 18.399], [1.11, 5.274, 19.603], [8.38, 3.07, 18.486], [9.14, 6.661, 21.083], [10.196, 4.638, 20.831], [8.748, 3.145, 23.348], [10.173, 1.322, 20.67], [2.383, 1.396, 23.073], [10.159, 4.892, 22.87], [7.979, 1.293, 19.474], [2.386, 8.398, 23.074], [4.909, 4.899, 22.885], [8.953, 10.215, 21.271], [10.114, 10.15, 24.821], [7.63, 1.394, 23.069], [8.613, 8.327, 15.948], [10.016, 9.145, 17.448], [5.423, 4.849, 16.305], [2.939, 8.321, 15.15], [3.514, 4.519, 19.646], [10.428, 9.899, 11.941], [10.305, 8.065, 13.925], [8.022, 3.11, 16.488], [1.162, 2.976, 20.879], [10.33, 2.513, 18.849], [0.548, 5.583, 16.23], [6.523, 3.715, 18.844], [8.897, 4.384, 12.208], [5.387, 1.879, 15.931], [4.054, 1.589, 17.024], [2.669, 1.264, 15.83], [3.692, 3.283, 17.519], [0.534, 10.091, 15.667], [6.465, 10.067, 15.013], [3.922, 6.303, 15.57], [6.866, 8.669, 16.011], [7.548, 6.244, 17.31], [7.441, 1.564, 14.921], [2.71, 1.292, 18.734], [6.936, 10.482, 18.745], [2.467, 9.778, 15.991], [0.017, 9.744, 13.78], [1.837, 5.724, 15.021], [1.28, 8.013, 19.909], [5.509, 0.969, 18.378], [8.185, 10.446, 17.296]]}, "structure_after_r2SCAN": {"cell_angstrom": [10.5, 10.5, 30.0], "elements": "O O O O O Si Si O O O O O O O Si O O Si O O O Si Si Si Si O O Si O O O Si O Si O O O O O O O Si O O O Si O Si O O Si Si O O Si O Si O O Si Si O O O Si O Si O O Si O Si Hf Hf Hf Hf Hf O O O O Hf O O Hf O Hf Hf Hf O O O O Hf O Hf O O O O O O O O O O O O O O O Hf Hf O Hf O Hf O O O Hf O Hf O O O O Hf O Hf O Hf Hf Hf O O O O O O O O O Hf O O O O O O O O W O O O W O O O O Y W O Y O W W W O O O O", "tags": "11101111001111100001111010001011000001101101100001000001001011000110000121212121212221212211122211122221221121121221221211112211111121221221221111111111111111111111111111111", "positions_angstrom": [[3.37, 8.461, 12.363], [2.395, 7.455, 10.141], [2.421, 4.621, 9.754], [6.349, 4.383, 5.59], [6.897, 9.001, 9.062], [3.286, 7.103, 11.443], [2.32, 4.341, 11.335], [4.802, 6.816, 11.05], [3.03, 7.819, 5.942], [0.044, 4.913, 8.32], [10.284, 0.376, 9.711], [7.621, 5.799, 14.022], [8.033, 10.311, 11.052], [6.627, 5.134, 11.655], [3.028, 10.015, 11.967], [4.617, 9.996, 6.111], [5.6, 1.878, 5.596], [1.66, 4.864, 8.377], [2.139, 3.711, 7.344], [2.641, 5.752, 12.099], [7.323, 7.694, 11.3], [7.59, 4.644, 12.897], [2.453, 8.818, 9.264], [7.954, 4.515, 5.854], [6.347, 6.467, 10.8], [3.749, 8.804, 8.291], [10.024, 2.492, 7.276], [2.183, 3.877, 5.724], [5.611, 2.501, 10.295], [4.959, 3.397, 7.67], [2.09, 10.562, 13.193], [9.794, 3.387, 11.292], [3.728, 3.622, 5.294], [8.817, 10.15, 5.99], [9.662, 0.844, 5.259], [1.021, 2.878, 5.128], [1.15, 9.013, 8.289], [7.269, 3.265, 13.671], [6.528, 6.427, 9.173], [2.187, 6.271, 7.782], [0.85, 3.737, 11.544], [4.164, 2.03, 10.964], [5.723, 0.973, 8.069], [9.373, 8.478, 9.714], [2.442, 9.952, 10.442], [6.803, 7.678, 8.141], [1.872, 5.429, 5.315], [10.202, 9.527, 8.773], [5.679, 7.827, 6.972], [4.2, 0.658, 11.844], [5.149, 3.364, 6.042], [10.038, 2.383, 5.648], [9.385, 9.998, 7.492], [8.171, 4.303, 7.47], [5.798, 0.552, 6.487], [3.528, 1.827, 9.438], [9.48, 3.697, 8.218], [8.848, 3.365, 5.108], [9.548, 1.88, 11.834], [4.233, 8.568, 6.777], [7.899, 8.863, 10.343], [9.259, 3.284, 9.755], [7.244, 10.468, 6.107], [8.555, 5.945, 5.338], [9.135, 7.288, 6.057], [3.406, 3.213, 11.772], [4.992, 2.22, 8.78], [8.223, 7.359, 7.416], [0.26, 7.228, 6.235], [1.817, 6.752, 6.27], [8.934, 8.699, 5.256], [9.537, 0.434, 11.146], [1.306, 1.839, 24.671], [5.31, 8.779, 21.002], [3.901, 3.589, 23.586], [8.316, 7.047, 19.429], [9.149, 7.089, 23.563], [6.36, 6.934, 19.799], [2.784, 5.338, 23.291], [0.776, 7.544, 17.314], [8.03, 5.34, 23.278], [2.304, 3.75, 19.227], [5.272, 3.593, 25.06], [7.714, 10.583, 25.096], [6.566, 1.837, 24.682], [7.048, 9.82, 20.402], [3.902, 7.091, 23.584], [7.845, 5.502, 15.975], [9.147, 10.589, 23.562], [2.458, 3.586, 25.108], [4.5, 10.485, 17.261], [10.005, 5.611, 15.59], [9.395, 8.74, 19.163], [6.566, 5.339, 24.68], [10.516, 3.588, 25.038], [1.31, 5.336, 24.673], [10.956, 10.782, 19.201], [9.53, 0.594, 14.413], [1.523, 4.686, 17.408], [5.311, 1.845, 23.101], [5.312, 8.839, 23.1], [7.715, 7.089, 25.094], [2.457, 7.089, 25.1], [2.2, 9.606, 17.81], [8.03, 8.838, 23.276], [10.558, 1.842, 23.082], [9.337, 5.328, 19.398], [9.418, 3.504, 21.395], [10.559, 8.843, 23.083], [6.75, 9.282, 17.949], [1.472, 10.751, 21.393], [6.568, 8.836, 24.678], [3.085, 7.012, 19.701], [7.714, 3.59, 25.096], [1.31, 8.84, 24.671], [6.487, 7.741, 15.508], [3.899, 10.592, 23.583], [5.27, 10.592, 25.055], [4.135, 8.858, 19.42], [2.456, 10.59, 25.104], [2.755, 10.371, 19.905], [4.03, 7.244, 21.437], [10.536, 9.107, 21.001], [4.167, 10.4, 21.38], [10.517, 7.09, 25.038], [5.27, 7.09, 25.06], [3.989, 6.715, 17.851], [5.494, 5.326, 18.643], [1.518, 5.714, 19.811], [8.791, 3.528, 18.685], [9.555, 7.116, 21.283], [10.601, 5.084, 21.044], [9.148, 3.59, 23.563], [10.591, 1.769, 20.886], [2.783, 1.841, 23.288], [10.559, 5.337, 23.085], [8.452, 1.72, 19.685], [2.786, 8.843, 23.29], [5.309, 5.344, 23.1], [9.38, 10.654, 21.469], [10.514, 10.595, 25.037], [8.03, 1.838, 23.285], [9.163, 8.827, 16.167], [10.522, 9.592, 17.672], [5.926, 5.313, 16.571], [3.574, 8.873, 15.308], [3.919, 4.972, 19.828], [10.323, 9.905, 12.121], [10.777, 8.35, 14.206], [8.453, 3.639, 16.676], [1.588, 3.412, 21.083], [10.754, 3.014, 19.06], [1.031, 6.041, 16.373], [6.931, 4.092, 19.06], [9.03, 4.482, 12.154], [5.9, 2.261, 16.273], [4.536, 1.986, 17.332], [3.216, 1.617, 16.025], [4.109, 3.692, 17.712], [1.116, 10.402, 15.769], [6.922, 10.431, 15.249], [4.449, 6.773, 15.809], [7.404, 9.073, 16.264], [8.102, 6.759, 17.487], [7.902, 1.943, 15.196], [3.149, 1.725, 18.951], [7.408, 10.896, 19.004], [2.971, 10.195, 16.29], [0.374, 10.022, 13.898], [2.376, 6.205, 15.214], [1.697, 8.461, 20.114], [5.96, 1.38, 18.718], [8.586, 10.916, 17.482]]}, "run_times": ["melt and quench of 2 cells with the learned potential PET-MAD, 64 runs (173 atoms): 2,105 to 6,368 s each on 4 vCPUs (AMD EPYC, Intel Xeon).", "r²SCAN relaxation, 128 runs (173 atoms): 142 to 796 s each on 16 vCPUs (AMD EPYC, Intel Xeon).", "HSE06 single point, 4 runs (173 atoms): 520 to 941 s each on 16 vCPUs (AMD EPYC, Intel Xeon)."]}